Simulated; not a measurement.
{"formula": "CaCo3Rh3As4", "space_group": "P-6m2", "property": "relaxed structure and formation energy", "method": {"name": "r²SCAN", "program": "dft", "known_error": "On magnetic metals in our tests, it missed measured formation enthalpies by 0.08 eV per atom and volumes by 2% on average. Its competing phases and elements may have used any of our builds. Put on one zero, their energies agreed within 0.13 meV per atom in nine of ten, but about one magnetic run in fifty ended in another state."}, "notes": ["A learned potential took the relaxation's first steps, and DFT finished it. No distortion of lower symmetry was looked for, except any that an order of spins or orbitals brings, so the crystal may be unstable against one.", "The hull is built from a list of measured and predicted phases of these elements, in the same method. Most of those were relaxed by a learned potential and then loosely by DFT, which in a few left the potential's cell as it was.", "In our tests the cohesive energies of 22 transition metals missed by 0.4 eV per atom on average, and a compound carries its elements' errors in proportion.", "The states at the Fermi level are averaged over about 0.1 eV.", "A label such as As1 counts that element's sites, in the structure's order.", "Our list of phases has no other structure of this formula, so none was compared.", "r²SCAN puts the magnetic metals Cr, Fe and Co too low in energy beside many of their compounds, so one that has been made can seem unstable, most of all where that element is among its competing phases. In our tests, the formation energies of CoSb, Co₂P, Zr₂Co, HfCo₂, FeGe, FeSi and Cr₃Si lay about 0.1 to 0.2 eV per atom above measured ones, but those of Pt's alloys with Cr or Fe (CrPt₃, FePt, FePt₃ and Fe₃Pt) lay about as far below.", "A non-collinear magnetic order, of which none was calculated, may be lower.", "r²SCAN can give a metal moments that are too large, or that the real one lacks, and can choose the wrong order."], "caution": "Some of these results are doubtful; see the notes after them.", "structure": {"cell": {"a": 7.01, "c": 3.765}, "sites": [["Ca", "1a", 0, 0, 0], ["Co", "3k", 0.2057, 0.7943, 0.5], ["Rh", "3j", 0.5322, 0.4678, 0], ["As", "1c", "1/3", "2/3", 0], ["As", "3k", 0.8178, 0.1822, 0.5]], "relaxed_in": "r²SCAN", "before_relaxation": {"source": "a calculated one from the Open Quantum Materials Database", "space_group": "P-6m2", "cell": {"a": 7.016, "c": 3.776}, "sites": [["Ca", "1a", 0, 0, 0], ["Co", "3k", 0.2045, 0.7955, 0.5], ["Rh", "3j", 0.5324, 0.4676, 0], ["As", "1c", "1/3", "2/3", 0], ["As", "3k", 0.8174, 0.1826, 0.5]]}}, "values": {"formation_energy_eV_per_atom": -0.514, "energy_above_hull_meV_per_atom": 41, "cohesive_energy_eV_per_atom": 4.52, "band_gap_eV": 0.0, "states_at_fermi_level_per_eV_per_atom": 0.41, "unenhanced_sommerfeld_coefficient_mJ_per_K2_per_mol_of_atoms": 0.97, "density_g_per_cm3": 8.55, "volume_Å3_per_atom": 14.56, "magnetic_order": "antiferromagnetic", "kind_of_order_is_decided_in_this_method": true, "net_moment_μB_per_formula_unit": 0.0, "dimensions_of_bonding": 3, "is_polar": false, "nearest_neighbours_Å": {"Co–As": 2.37, "Rh–As": 2.41, "Ca–As": 2.9}, "neighbours": {"Ca": "6 As at 2.90 Å [CaAs₆ trigonal prism]", "Co": "4 As (2 at 2.37 and 2 at 2.44 Å), 2 Co at 2.68 Å and 4 Rh at 2.83 Å [CoAs₄ tetrahedron, angles 101 to 112°]", "Rh": "5 As (1 at 2.41 and 4 at 2.57 Å), 2 Rh at 2.83 Å and 4 Co at 2.83 Å", "As1": "3 Rh at 2.41 Å and 6 Co at 2.44 Å", "As2": "2 Co at 2.37 Å, 4 Rh at 2.57 Å and 2 Ca at 2.90 Å"}, "shortest_distances_of_other_pairs_Å": {"Ca–Co": 3.13, "Ca–Rh": 3.53, "Ca–Ca": 3.76}, "lowest_mixture_of_other_formulas": [{"formula": "RhAs2", "space_group": "P2_1/c", "share_of_atoms": 0.317, "formation_energy_eV_per_atom": -0.568, "structure_is_from": "the Materials Project"}, {"formula": "Ca5Rh19As12", "space_group": "P-62m", "share_of_atoms": 0.317, "formation_energy_eV_per_atom": -0.804, "structure_is_by_analogy": true}, {"formula": "Co", "share_of_atoms": 0.273}, {"formula": "CaAs", "space_group": "P-62m", "share_of_atoms": 0.094, "formation_energy_eV_per_atom": -1.288, "structure_is_from": "the Materials Project"}], "energy_above_that_mixture_meV_per_atom": 41}, "notes_on_the_results": {"notes": ["Through its 6 As, Ca shares faces with 2 Ca, edges with 6 Co and 6 Rh, and corners with 12 Rh. Through its 4 As, Co shares edges with 2 Ca, 2 Co and 4 Rh, and corners with 8 Co (Co–As–Co 101 to 143°) and 6 Rh. Through its 5 As, Rh shares edges with 2 Ca, 4 Co and 4 Rh, and corners with 4 Ca, 6 Co and 6 Rh (Rh–As–Rh 120 to 133°).", "The formation energy is relative to fcc Ca, ferromagnetic fcc Co (lower in r²SCAN than its usual form), fcc Rh and black As (not its usual form).", "In its magnetic order, a distortion shifts atoms by up to 0.01 Å, which is averaged out in the structure that is given."]}, "run_times": {"relaxation_and_ground_state": ["The learned potential PET-OMat, first guess at the structure, which DFT may not use (11 atoms): 10 s on 4 vCPUs (AMD EPYC).", "r²SCAN single point, 5 runs (11 atoms): from 17 s (396 k-points, light settings) to 62 s (637 k-points, spin-polarised) on 4 vCPUs (AMD EPYC), summing to 3.0 min.", "r²SCAN single point, 11 runs (spin-polarised): from 15 s (22 atoms, 6×6×6 k-mesh, light settings) to 62 s (22 atoms, 198 k-points, light settings) on 16 vCPUs (AMD EPYC), summing to 7.2 min.", "r²SCAN relaxation, 2 runs (spin-polarised): 25 s (11 atoms, 270 k-points, 6 steps) and 69 s (22 atoms, 135 k-points, 5 steps) on 16 vCPUs (AMD EPYC).", "r²SCAN single point with band energies (22 atoms, 384 k-points, bands at 141 k-points, spin-polarised): 2.6 min on 16 vCPUs (AMD EPYC).", "Together these used 3.2 vCPU-hours."]}}